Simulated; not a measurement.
{"formula": "Cs2U2ZrSe6", "space_group": "C2/m", "property": "magnetic ground state among collinear orders", "method": {"name": "r²SCAN+rVV10", "program": "dft", "known_error": "On compounds of Ce, Yb and the actinides in our tests, it told rightly whether a magnet has a net moment or is an antiferromagnet in 29 of 41, and gave moments to 30 of 43 that have no magnetic order. Its competing phases and elements may have used any of our builds. Put on one zero, their energies agreed within 0.13 meV per atom in nine of ten, but about one magnetic run in fifty ended in another state."}, "notes": ["The moments are spins alone, and a site's is that within a sphere whose radius is about 0.4 of its atom's shortest bond.", "A label such as Se1 counts that element's sites, in the structure's order.", "The values with spin–orbit coupling rest on a further run, with no atom moved and the spins started along c. All the others leave it out. A small change in an actinide's spin doesn't show that the coupling matters little.", "The polarisation is averaged over about 0.1 eV.", "A partly filled 5f shell has several states in r²SCAN, and a calculation can end in one that is up to 0.1 eV per atom above the lowest, with another gap and another ranking of the magnetic orders.", "The moments on uranium are the spins alone, without the orbital moment, which opposes the spin and is usually as large or larger. The real moments on uranium, and their order, may be quite different, or they may vanish.", "r²SCAN+rVV10 can give a metal moments that are too large, or that the real one lacks, and can choose the wrong order."], "caution": "Some of these results are doubtful; see the notes after them.", "structure": {"cell": {"a": 7.157, "b": 12.299, "c": 8.858, "beta": 106.03}, "sites": [["Cs", "4g", 0, 0.1703, 0], ["U", "4h", 0, 0.3331, 0.5], ["Zr", "2c", 0, 0, 0.5], ["Se", "4i", 0.2507, 0, 0.315], ["Se", "8j", 0.2224, 0.1565, 0.6862]], "relaxed_in": "r²SCAN+rVV10", "starting_structure": "a calculated one from the Alexandria database"}, "values": {"magnetic_order": "ferromagnetic", "kind_of_order_is_decided_in_this_method": false, "net_moment_μB_per_formula_unit": 6.0, "magnetisation_T": 0.19, "site_moments_μB": {"U": 2.52, "Zr": 0.24, "Se1": -0.03, "Se2": -0.03}, "spin_polarisation_at_fermi_level_percent": 100, "whole_band_gap_of_the_insulating_spin_eV": 2.28, "with_spin_orbit": {"sizes_of_spin_moments_μB": {"U": 2.36, "Zr": 0.27}, "net_spin_moment_μB_per_formula_unit": 5.78}, "without_it_on_the_same_k_points": {"sizes_of_spin_moments_μB": {"U": 2.51, "Zr": 0.24}, "net_spin_moment_μB_per_formula_unit": 6.0}, "list_of_orders_from_another_structure_or_filling": [{"order": "spins opposed in none of the U–U pairs at 4.11 Å, half at 4.13 Å and half at 8.82 Å", "energy_meV_per_magnetic_atom": -5.9}, {"order": "parallel spins", "energy_meV_per_magnetic_atom": 0}, {"order": "spins opposed in none of the U–U pairs at 4.11 Å, none at 4.13 Å and all at 8.82 Å", "energy_meV_per_magnetic_atom": 0.2}, {"order": "spins opposed in all of the U–U pairs at 4.11 Å, half at 4.13 Å and half at 8.82 Å", "energy_meV_per_magnetic_atom": 5.3}]}, "ground_state": {"method": "r²SCAN+rVV10", "program": "dft", "energy_above_hull_meV_per_atom": 18}, "notes_on_the_results": {"notes": ["By their coarse meshes of k-points, the list's energies can be several meV off.", "The runs in the list of orders had another structure, spin state or filling of the orbitals than the ground state, so their energies don't measure the coupling of its spins.", "The magnetic order is undecided, since an order that lay near or below parallel spins in rougher runs has no final run on this structure. The values are for the lowest that has one.", "This is the lowest state found from 12 collinear starts. The list's distances and energies, per U, are from rougher runs with fewer k-points, on the structure to which parallel spins first relaxed. With the two compared states relaxed and with the full k-points, the best other state lies 21 meV per U higher. The list leaves out further states, from +20 up.", "Parallel spins gain 30 meV per U by a distortion that changes the crystal's symmetry, to which an opposed order led. Much of that gain may come from another filling of the f orbitals, and not from the atoms' moves.", "Another order, which lay 0.2 meV per U above parallel spins in the rougher runs, has no final run on this state's structure. So their lead may be smaller.", "It is a half-metal, with its gap in the minority spin. r²SCAN puts the filled 5f levels of uranium too high and the empty ones too low, which can close a gap, and then makes its magnetic order and spin polarisation unreliable.", "The ground state's bands, in r²SCAN+rVV10, touch or overlap only slightly, and that functional can close a real gap.", "Spin–orbit coupling takes the ground state's density of states at the Fermi level from 0.10 to 0.14 per eV per atom."]}}